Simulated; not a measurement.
{"formula": "RaLa2ZnS5", "space_group": "I4/mcm", "property": "spin–orbit splittings at the band edges", "method": {"name": "r²SCAN with spin–orbit coupling", "program": "dft", "known_error": "In our tests on 11 semiconductors with no atom heavier than tellurium, r²SCAN's split-off energies were typically 5% under the measured ones (in Carrier and Wei, arXiv:cond-mat/0403409), while its gaps are usually too narrow, and its spin splittings have had only one test against measurement (Sakano et al., arXiv:1205.3005)."}, "notes": ["The bands, and so the gap, were made self-consistent with spin–orbit coupling, with no atom moved.", "The crystal has an inversion, which with time reversal keeps every level twofold, so no band's spins are split.", "Coordinates of k are in the reciprocal axes of the conventional cell.", "The remaining notes are on the crystal's structure and ground state.", "Nearly all the compounds of Ra from which the hull is built are copies of like elements' compounds, so a missing competing phase is likelier than usual.", "The gap in r²SCAN+rVV10 is typically 20 to 30% too narrow, by our tests."], "caution": "Some of these results are doubtful; see the notes after them.", "structure": {"cell": {"a": 8.01, "c": 13.711}, "sites": [["Ra", "4a", 0, 0, 0.25], ["La", "8h", 0.1632, 0.6632, 0], ["Zn", "4b", 0, 0.5, 0.25], ["S", "4c", 0, 0, 0], ["S", "16l", 0.1482, 0.6482, 0.3644]], "relaxed_in": "r²SCAN+rVV10", "starting_structure": "a guess, made by putting other elements into another crystal's structure, with its cell estimated from like compounds, by learned potentials and a fit to DFT's volumes"}, "values": {"r²SCAN_gap_without_the_coupling_eV": 1.87, "r²SCAN_gap_with_the_coupling_eV": 1.81, "valence_top_at": "Γ", "conduction_bottom_at": "zone-boundary point k = (0, 0, 1)", "valence_spin_splitting_meV": 0, "valence_spin_splitting_coefficient_α_eV_Å": 0, "conduction_spin_splitting_meV": 0, "conduction_spin_splitting_coefficient_α_eV_Å": 0}, "ground_state": {"method": "r²SCAN+rVV10", "program": "dft", "energy_above_hull_meV_per_atom": 0, "magnetic_order": "none"}, "notes_on_the_results": {"notes": ["Without the coupling, the valence edge at Γ has three levels within 380 meV. With it, the second pair of levels there lies 110 meV lower than the first, and the third 467 meV lower. The closest fit to one threefold level has a split-off energy of 193 meV. That doesn't count as a value, since levels so far apart may be unrelated, and fit by chance.", "Without the coupling, the conduction edge isn't a threefold level that lies clear of the other bands, so it gets no split-off energy."]}, "run_times": {"this_property": ["r²SCAN single point, 2 runs (18 atoms): 24 s (3×3×3 k-mesh) and 44 s (5×5×5 k-mesh) on 4 vCPUs (Intel Xeon).", "r²SCAN single point with band energies (18 atoms, 3×3×3 k-mesh, bands at 37 k-points): 27 s on 16 vCPUs (AMD EPYC).", "r²SCAN single point with band energies (18 atoms, 3×3×3 k-mesh, bands at 14 k-points): 36 s on 4 vCPUs (Intel Xeon).", "r²SCAN+SOC single point with band energies (18 atoms, 3×3×3 k-mesh, with a search for the band edges over many further k-points): 2.7 min on 16 vCPUs (AMD EPYC).", "Together these used 58 vCPU-minutes."]}}